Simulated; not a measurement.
{"formula": "SrCuSb", "space_group": "P6_3/mmc", "property": "point defect", "of": {"defect": "La on Sr's site"}, "method": {"name": "r²SCAN+rVV10 supercell at one k-point, searched from several starting structures in PBEsol, corrected for its size, and set against HSE06's band edges", "program": "VASP 6.6.1, with our DFT code for the band edges and the permittivity, and pydefect 0.10.1 for the correction", "known_error": "Twenty donors' levels were 0.15 eV from measured ones on average, but the seven deeper than 0.1 eV were 0.4 off and the worst 1.4; formation energies were 0.5 eV off for Schottky and Frenkel pairs, nearly all in halides, and a like calculation of neutral oxygen vacancies was 0.8 eV off; those tests had no host whose gap r²SCAN closes."}, "notes": ["Only the nearest neighbours are listed, so longer bonds may be left out."], "caution": "Some of these results are doubtful; see the notes after them.", "values": {"host_band_gap_eV": 0.4, "stable_charges": [1, 0], "transition_levels": [{"charges": "+1/0", "above_valence_band_eV": null, "below_conduction_band_eV": null}], "formation_energy_with_fermi_level_at_valence_band_top_eV": {"+1": 0.58, "0": null}, "formation_energy_with_fermi_level_in_mid_gap_eV": 0.78, "growth_for_these_energies": {"favours_the_defect": "most", "chemical_potentials_from_elements_at_0_K_eV": {"La": -2.08, "Sr": -1.53}, "in_equilibrium_with": ["elemental Cu", "solid LaSb from the Materials Project"]}, "unpaired_electrons": {"+1": 0, "0": 1}}, "structure": {"cell": {"a": 4.494, "c": 8.806}, "sites": [["Sr", "2a", 0, 0, 0], ["Cu", "2c", "1/3", "2/3", 0.25], ["Sb", "2d", "1/3", "2/3", 0.75]], "relaxed_in": "r²SCAN+rVV10", "starting_structure": "a calculated one from the Materials Project"}, "ground_state": {"method": "r²SCAN+rVV10", "program": "our DFT code", "energy_above_hull_meV_per_atom": 0, "magnetic_order": "none"}, "notes_on_the_results": {"notes": ["Charges from +1 to −3 were calculated, in a supercell of 48 atoms whose images lie 11.8 Å apart. There, at one mean-value k-point, away from Γ, VASP relaxed 18 defect structures with PBEsol, and then, with r²SCAN+rVV10, the best at each charge that the defect held. A relaxation stops, often at its first step in the second functional, once it is predicted to gain under 4 meV more in the first or 8 meV in the second, and that gain is counted. One that runs out of steps may have up to 50 meV left. The size correction (after Kumagai and Oba) uses a static permittivity of 16.2 to 18.4 by axis. That permittivity may not be converged.", "Aligned by the mean electrostatic potential, HSE06's valence-band top lies 0.24 eV below r²SCAN+rVV10's, and its conduction-band bottom 0.13 eV above r²SCAN+rVV10's, whose gap is 0.03 eV with the supercell's settings. Since its bands meet or nearly do, r²SCAN+rVV10's edges needn't be the same states as HSE06's, so whatever rests on them is rough. Spin–orbit coupling is left out, and may narrow that gap by up to a few tenths of an eV. Unless it is said below, a deep level stays put while those edges move, so its depth changes by that edge's shift.", "At a charge of 0 the electron has a wide orbital made of the band's own states, so that electron's energy is counted from the conduction-band bottom, and moves with it from r²SCAN to HSE06.", "At a charge of +1, it has 6 Sb at 3.35 Å, 6 Cu at 3.35 Å and 8 Sr at 4.38 to 4.53 Å, where Sr had 6 Cu at 3.40 Å, 6 Sb at 3.40 Å and 8 Sr at 4.40 to 4.49 Å. At a charge of 0, with one unpaired electron and 33% of the atoms' spin on one La, it has 6 Cu at 3.35 Å, 6 Sb at 3.36 Å and 8 Sr at 4.40 to 4.51 Å, where Sr had 6 Cu at 3.40 Å, 6 Sb at 3.40 Å and 8 Sr at 4.40 to 4.49 Å.", "The following capture's numbers are only for information, and aren't settled, since the energy of one of its two charges isn't. At a charge of 0 the defect can capture a hole from the valence-band top, which frees 0.25 eV. The atoms then move, by 1.3 amu^½ Å in mass-weighted distance, and give 0.06 eV to phonons, so the emission peaks at 0.20 eV. Of that relaxation, 0.04 eV is the correction for the cell's size, mostly for the ions' polarisation beyond it. The motion and its forces are only those within the cell. They relax too little within the cell for the phonons' energy to be told from noise, but by a classical estimate the band is 0.13 eV wide at half its height at 300 K. As it came, that energy is 13 meV, for a Huang–Rhys factor of 4.4, which is only for information. The two states' parabolas cross 0.17 eV up, which is the classical barrier to capture without light. Any error in HSE06's gap passes into these energies.", "Where La has a partly filled d or f shell, its levels are less sure, since r²SCAN misplaces such a shell. At a charge of −1 the extra electrons spread widely from each of the search's usual starting structures that settled in PBEsol, whose conduction band lies too low. So four distorted starting structures were relaxed again at a k-point where that band lies 0.11 eV higher. None gave a settled structure with those electrons localised in the gap. A DX centre isn't ruled out.", "At a charge of 0 the electron settles on La, whose empty 4f levels r²SCAN puts too low, so that charge's energy and levels aren't settled.", "These numbers aren't settled, and are only for information. With the Fermi level at the valence-band top, the formation energy came out at 0.83 eV at a charge of 0 and 1.24 eV at −1. Counted from the valence-band top, the runs put the level (+1/0) at 0.25 eV.", "With the Fermi level at the valence-band top, the formation energy is 1.96 eV at a charge of −2 and 2.83 eV at −3. By these runs those charges are never stable, and in a larger cell the defect may not keep them.", "The remaining notes are on the crystal's structure and ground state.", "In r²SCAN+rVV10, a gap as narrow as this crystal's is often half the real one, or less.", "Spin–orbit coupling takes the ground state's density of states at the Fermi level from 0.00 to 0.09 per eV per atom."]}, "run_times": {"this_property": ["Our DFT code, r²SCAN single point, 2 runs (6 atoms): 6 s (75 k-points) and 8 s (405 k-points) on 4 vCPUs (AMD EPYC).", "Our DFT code, r²SCAN single point with band energies, 4 runs (6 atoms, 196 k-points): from 8 s (bands at 12 k-points) to 12 s (bands at 77 k-points) on 4 vCPUs (AMD EPYC), summing to 36 s.", "Our DFT code, HSE06 single point with band energies, 2 runs (6 atoms, 108 k-points): 23 s (bands at 1 k-point) and 45 s (bands at 3 k-points) on 16 vCPUs (AMD EPYC).", "Our DFT code, r²SCAN DFPT Γ-point phonons, permittivity and Born charges with their ground state (6 atoms, 405 k-points, 1,372-point k-mesh for the density and further k-points of its own for the field's response): 2.2 min on 16 vCPUs (AMD EPYC).", "pydefect, finite-size charge corrections, 22 runs: 2 to 3 s each on 4 vCPUs, summing to 48 s.", "Its runs, timed or not, include those on the perfect crystal, and any on an element, but not those behind its hull of competing phases."]}}